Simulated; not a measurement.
{"material": "amorphous B₀.₈Y₀.₂O₁.₅ on GaN", "family": "amorphous insulators on GaN and silicon carbide", "design": {"channel": "GaN", "host": "B", "guest": "Y", "share": 0.2, "nitrogen": 0}, "what": "band alignment of amorphous B₀.₈Y₀.₂O₁.₅ on GaN(0001)", "method": "The line-up is the mean of 10 stacks in r²SCAN, and the insulator's edges are the median of 6 vibrating cells in dielectric-dependent PBE0. All were quenched with the learned potential PET-MAD. The channel's edges are HSE06's, with spin–orbit coupling. The code is our DFT code, but for the channel's lattice and spin–orbit shift and the permittivity, which are VASP's. The interfaces are abrupt, with no interlayer. A stack has a gap if r²SCAN gives it over 0.3 eV at its one k-point. The others are averaged in, and the barriers are unsound if they are the majority. The optical permittivity is from r²SCAN in VASP.", "check_against_measurements": {"summary": "Barriers for holes were compared with 18 photoemission values from three groups, mostly of simple oxides on GaN. A change of insulator within one group's values was 0.63 eV off, against 1.03 eV for predicting no change, but among the metal oxides alone it was hardly better than predicting no change. Barriers for electrons failed the same check (1.6 eV off, no better than no change), and oxynitrides, the interface's own dipole and the other properties are unchecked.", "properties": {"barrier for holes": {"bar": "missed, with an error in a change of 0.63 eV, where 0.5 was allowed and predicting no change gives 1.03", "least_change_taken_as_resolved": "0.65 eV"}}, "failed": {"barrier for electrons": "an error in a change of 1.63 eV, against a bar of 0.50 and 1.60 for predicting no change"}}, "known_limit": "Against 12 measured cases on GaN and SiC, ten of this method's conduction edges were within about 0.8 eV, as often high as low. MgO's was about 3 eV too low, and that of an oxide of Al and Ti 1.5 eV too high. So a change in the barrier for electrons between insulators was no better than predicting none.", "caveats": ["By our own rule, a cell is partly crystallised if its cations' strongest Bragg peak is over half a perfect crystal's. Glassy ones have 0.15 to 0.4 of it, and some lie between.", "The hybrid's gaps of these glasses can miss those of real films by about 2 eV either way. Silica's is 9.9 eV against a measured 8.9 (Afanas'ev and Stesmans, 2000), and MgO's barriers on GaN are 2.3 eV for holes and 0.1 for electrons, against a measured 1.2 and 2.8 (Supardan and colleagues, 2019)."], "percent_of_stacks_with_a_gap": 100.0, "channel_gap_ev": 3.154, "values": {"electron_barrier_ev": 3.799, "hole_barrier_ev": 1.48, "insulator_gap_ev": 8.433, "density_g_cm3": 2.598, "optical_permittivity": 2.465}, "standard_errors_of_sampling": {"electron_barrier_ev": 0.181, "hole_barrier_ev": 0.199, "insulator_gap_ev": 0.091, "density_g_cm3": 0.034, "optical_permittivity": 0.027}, "partly_crystallised_but_counted_with_the_rest": {"stacks": "0 of 10", "cells_of_the_glass": "0 of 6"}, "definitions": "The barrier for holes is the channel's valence edge less the insulator's, and that for electrons is the insulator's conduction edge less the channel's. By our own rule, the glass's valence edge passes over one filled level for every 20 anions, which in oxides usually puts it 0.2 to 0.7 eV under the highest, and with nitrogen can put it further. Its conduction edge passes over up to as many empty levels that are spread over fewer than ten atoms.", "run_times": ["r²SCAN and HSE06 on the channel's crystal in our DFT code (4 atoms): 11 s on 16 vCPUs (Intel Xeon).", "melt, quench and vibrations of the glass with PET-MAD, 6 runs (125 atoms): 1,165 to 4,901 s each on 4 vCPUs (AMD EPYC, Intel Xeon).", "r²SCAN relaxation of the glass in our DFT code, 6 runs (125 atoms): 415 to 744 s each on 16 vCPUs (AMD EPYC, Intel Xeon).", "levels of the glass in our DFT code, once with HSE06 and twice with dielectric-dependent PBE0, 6 runs (125 atoms): 225 to 675 s each on 16 vCPUs (AMD EPYC, Intel Xeon).", "melt and quench of the insulator on the channel with PET-MAD, 10 runs (302 atoms): 1,506 to 2,390 s each on 16 vCPUs (AMD EPYC).", "r²SCAN relaxation of the stack in our DFT code, 10 runs (392 atoms): 441 to 1,393 s each on 16 vCPUs (AMD EPYC, Intel Xeon)."]}